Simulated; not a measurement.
{"series": "Wet etching of Si(OH)₃–OSiH₃, with 6 further water molecules", "what_changes": "the etchant", "about": "These values are gathered from the members' own records, and the series may have further members that aren't given here. A pair of members is compared in the methods that have both. The methods disagree on it if two put it in opposite orders, each by more than any stated margin, and it's otherwise too close to tell if one is within that margin. Signs are counted likewise. A percentage is null where the mean size is within the margin. Agreement between methods doesn't show that they're right.", "quantities": [{"quantity": "the free-energy barrier at 25 °C, in kJ/mol, as the largest rise from the separate reactants, their complex or an intermediate", "methods_and_checks": ["Each cluster is a free molecule, whose name gives the bond that breaks after a dash, or as atoms 1 and 2 of its SMILES, and one step's rate isn't a film's etch rate. The functionals' values are def2-TZVPD single points by PySCF 2.15.1, in SMD water unless another continuum is named, on B3LYP-D4's structures, which a learned potential proposed, and with B3LYP-D4's vibrations. Any CCSD(T) is Psi4 1.11's DLPNO, with MP2's correction to the basis limit and ωB97M-V's solvation. The separate reactants are the cluster alone, and the etchant with its waters, each at 1 mol/L but for water, which is pure. Every method's barrier is along the path whose top is the lowest found by ωB97M-V, though it may start from a minimum beside that path, and every method's highest free energy is on that same path, which needn't be the lowest by the other methods. These calculations missed their check against measurements. ωB97M-V's barriers are 13 kJ/mol (17%) off on average for molecules in water, and order 49 of 53 clearly different pairs rightly, but its differences are about as far off as the measured ones are large. Against films' etch rates it's 27 kJ/mol (30%) off for Si, Ge and their compounds, and 44 (54%) too low for metals' oxides. It orders only 24 of 35 clear pairs of films rightly, and wrongly makes nitride faster than silica in dilute HF, and Ge slower than Si in H₂O₂.", {"for": ["OH⁻", "H₃O⁺ (hydrolysis)"], "about": "Water's own path also runs in such a bath, so a barrier above water's doesn't mean that this etchant slows the step."}, {"for": ["H₃O⁺ (hydrolysis)"], "about": "H₃O⁺ has to stay beside the bond, and one of its own few waters attacks, so its barrier is probably higher than in a bath. "}], "members": [{"member": "water", "note": "Associative.", "ωB97M-V": 78.0, "PBE0-D3(BJ)": 72.2, "r²SCAN-D4": 67.3, "LC-ωPBE-D3(BJ)": 77.3, "ωB97M-V in C-PCM": 82.5}, {"member": "OH⁻", "note": "Associative.", "ωB97M-V": 55.9, "PBE0-D3(BJ)": 60.1, "r²SCAN-D4": 56.2, "LC-ωPBE-D3(BJ)": 60.1, "ωB97M-V in C-PCM": 56.1}, {"member": "H₃O⁺ (hydrolysis)", "note": "Associative.", "PBE0-D3(BJ)": 75.1, "r²SCAN-D4": 67.3, "LC-ωPBE-D3(BJ)": 77.9, "ωB97M-V in C-PCM": 79.4}, {"member": "HF", "note": "Associative.", "ωB97M-V": 56.1, "PBE0-D3(BJ)": 59.6, "r²SCAN-D4": 47.7, "LC-ωPBE-D3(BJ)": 63.4, "ωB97M-V in C-PCM": 67.7}, {"member": "F⁻", "note": "Associative.", "ωB97M-V": 75.9, "PBE0-D3(BJ)": 70.4, "r²SCAN-D4": 62.8, "ωB97M-V in C-PCM": 62.3}, {"member": "HF₂⁻", "note": "Associative.", "ωB97M-V": 56.1, "PBE0-D3(BJ)": 54.6, "r²SCAN-D4": 45.8, "LC-ωPBE-D3(BJ)": 58.1, "ωB97M-V in C-PCM": 60.8}, {"member": "H₃PO₄", "note": "Associative. Its record lists a doubt.", "ωB97M-V": 65.3, "PBE0-D3(BJ)": 72.2, "r²SCAN-D4": 67.4, "LC-ωPBE-D3(BJ)": 70.9, "ωB97M-V in C-PCM": 72.8}]}, {"quantity": "the path's highest free energy above the separate reactants at 25 °C, in kJ/mol", "methods_and_checks": ["Each cluster is a free molecule, whose name gives the bond that breaks after a dash, or as atoms 1 and 2 of its SMILES, and one step's rate isn't a film's etch rate. The functionals' values are def2-TZVPD single points by PySCF 2.15.1, in SMD water unless another continuum is named, on B3LYP-D4's structures, which a learned potential proposed, and with B3LYP-D4's vibrations. Any CCSD(T) is Psi4 1.11's DLPNO, with MP2's correction to the basis limit and ωB97M-V's solvation. The separate reactants are the cluster alone, and the etchant with its waters, each at 1 mol/L but for water, which is pure. Every method's barrier is along the path whose top is the lowest found by ωB97M-V, though it may start from a minimum beside that path, and every method's highest free energy is on that same path, which needn't be the lowest by the other methods. These calculations missed their check against measurements. ωB97M-V's barriers are 13 kJ/mol (17%) off on average for molecules in water, and order 49 of 53 clearly different pairs rightly, but its differences are about as far off as the measured ones are large. Against films' etch rates it's 27 kJ/mol (30%) off for Si, Ge and their compounds, and 44 (54%) too low for metals' oxides. It orders only 24 of 35 clear pairs of films rightly, and wrongly makes nitride faster than silica in dilute HF, and Ge slower than Si in H₂O₂.", {"for": ["OH⁻", "H₃O⁺ (hydrolysis)"], "about": "Water's own path also runs in such a bath, so a barrier above water's doesn't mean that this etchant slows the step."}, {"for": ["H₃O⁺ (hydrolysis)"], "about": "H₃O⁺ has to stay beside the bond, and one of its own few waters attacks, so its barrier is probably higher than in a bath. "}], "members": [{"member": "water", "ωB97M-V": 78.0, "PBE0-D3(BJ)": 72.2, "r²SCAN-D4": 67.3, "LC-ωPBE-D3(BJ)": 77.3, "ωB97M-V in C-PCM": 82.5}, {"member": "OH⁻", "ωB97M-V": 43.0, "PBE0-D3(BJ)": 44.5, "r²SCAN-D4": 38.1, "LC-ωPBE-D3(BJ)": 52.9, "ωB97M-V in C-PCM": 37.7}, {"member": "H₃O⁺ (hydrolysis)", "PBE0-D3(BJ)": 75.1, "r²SCAN-D4": 67.3, "LC-ωPBE-D3(BJ)": 77.9, "ωB97M-V in C-PCM": 79.4}, {"member": "HF", "ωB97M-V": 56.1, "PBE0-D3(BJ)": 59.6, "r²SCAN-D4": 47.7, "LC-ωPBE-D3(BJ)": 63.4, "ωB97M-V in C-PCM": 67.7}, {"member": "F⁻", "ωB97M-V": 75.9, "PBE0-D3(BJ)": 70.4, "r²SCAN-D4": 62.8, "ωB97M-V in C-PCM": 62.3}, {"member": "HF₂⁻", "ωB97M-V": 56.1, "PBE0-D3(BJ)": 54.6, "r²SCAN-D4": 45.8, "LC-ωPBE-D3(BJ)": 58.1, "ωB97M-V in C-PCM": 60.8}, {"member": "H₃PO₄", "ωB97M-V": 65.3, "PBE0-D3(BJ)": 72.2, "r²SCAN-D4": 67.4, "LC-ωPBE-D3(BJ)": 70.9, "ωB97M-V in C-PCM": 72.8}]}, {"quantity": "the free energy of the whole reaction with the neutral reagent, between separate molecules with no explicit water at 25 °C, in kJ/mol", "methods_and_checks": ["Each cluster is a free molecule, whose name gives the bond that breaks after a dash, or as atoms 1 and 2 of its SMILES, and one step's rate isn't a film's etch rate. The functionals' values are def2-TZVPD single points by PySCF 2.15.1, in SMD water unless another continuum is named, on B3LYP-D4's structures, which a learned potential proposed, and with B3LYP-D4's vibrations. Any CCSD(T) is Psi4 1.11's DLPNO, with MP2's correction to the basis limit and ωB97M-V's solvation. The separate reactants are the cluster alone, and the etchant with its waters, each at 1 mol/L but for water, which is pure.", "Against eight measured equilibria, ωB97M-V's net reactions are 28 kJ/mol (109%) too favourable for the four in which HF replaces a borate's OH, and 6 (47%) off on average for the rest.", {"for": ["HF"], "about": "Against the NBS tables (Wagman et al., J. Phys. Chem. Ref. Data 11, Suppl. 2, 1982), ωB97M-V in SMD hydrates a lone HF 14 kJ/mol (43%) too weakly, and a water 4 kJ/mol (16%) too strongly, which by itself makes the side with HF too high."}], "members": [{"member": "water", "ωB97M-V": 4.7, "PBE0-D3(BJ)": 5.0, "r²SCAN-D4": 3.9, "LC-ωPBE-D3(BJ)": 6.6, "CCSD(T)": 7.1, "ωB97M-V in C-PCM": 5.4}, {"member": "HF", "ωB97M-V": -29.5, "PBE0-D3(BJ)": -27.8, "r²SCAN-D4": -32.4, "LC-ωPBE-D3(BJ)": -26.5, "CCSD(T)": -28.0, "ωB97M-V in C-PCM": -26.4}, {"member": "H₃PO₄", "ωB97M-V": 12.1, "PBE0-D3(BJ)": 12.0, "r²SCAN-D4": 12.3, "LC-ωPBE-D3(BJ)": 12.2, "CCSD(T)": 12.9, "ωB97M-V in C-PCM": 11.0}], "agreement": {"margin": 4.0, "all methods": {"on_each_member's_sign": {"agree": 2, "disagree": 0, "too_close_to_tell": 1}, "on_each_pair's_order": {"agree": 3, "disagree": 0}}, "PBE0-D3(BJ) against ωB97M-V": {"on_each_member's_sign": {"agree": 3, "disagree": 0}, "on_each_pair's_order": {"agree": 3, "disagree": 0}, "mean_difference": 0.633, "mean_absolute_difference_as_percent_of_the_mean_size": 4.5, "mean_absolute_difference_in_changes_between_members_as_percent_of_their_mean_size": 4.3}, "r²SCAN-D4 against ωB97M-V": {"on_each_member's_sign": {"agree": 2, "disagree": 0, "too_close_to_tell": 1}, "on_each_pair's_order": {"agree": 3, "disagree": 0}, "mean_difference": -1.17, "mean_absolute_difference_as_percent_of_the_mean_size": 8.4, "mean_absolute_difference_in_changes_between_members_as_percent_of_their_mean_size": 7.5}, "LC-ωPBE-D3(BJ) against ωB97M-V": {"on_each_member's_sign": {"agree": 3, "disagree": 0}, "on_each_pair's_order": {"agree": 3, "disagree": 0}, "mean_difference": 1.67, "mean_absolute_difference_as_percent_of_the_mean_size": 10.8, "mean_absolute_difference_in_changes_between_members_as_percent_of_their_mean_size": 7.0}, "CCSD(T) against ωB97M-V": {"on_each_member's_sign": {"agree": 3, "disagree": 0}, "on_each_pair's_order": {"agree": 3, "disagree": 0}, "mean_difference": 1.57, "mean_absolute_difference_as_percent_of_the_mean_size": 10.2, "mean_absolute_difference_in_changes_between_members_as_percent_of_their_mean_size": 3.8}, "ωB97M-V in C-PCM against ωB97M-V": {"on_each_member's_sign": {"agree": 3, "disagree": 0}, "on_each_pair's_order": {"agree": 3, "disagree": 0}, "mean_difference": 0.9, "mean_absolute_difference_as_percent_of_the_mean_size": 10.6, "mean_absolute_difference_in_changes_between_members_as_percent_of_their_mean_size": 10.1}}}]}